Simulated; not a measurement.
{"series": "Capture at the levels of N_i in zinc-blende GaAs", "what_changes": "the charge", "about": "These values are gathered from the members' own records, and the series may have further members that aren't given here. A pair of members is compared in the methods that have both. The methods disagree on it if two put it in opposite orders, each by more than any stated margin, and it's otherwise too close to tell if one is within that margin. Signs are counted likewise. A percentage is null where the mean size is within the margin. Agreement between methods doesn't show that they're right.", "quantities": [{"quantity": "the level above the valence band, in eV", "methods_and_checks": ["DFT, in supercells of 120 to 224 sites, with the screened hybrid HSE06, r²SCAN with 1/ε∞ of exact exchange (DD-r²SCAN), the middle-range hybrid HISS and plain r²SCAN. Each has its own band edges and its own curves, along the line between the two charges' minima. A small v is a vacancy. HSE06's levels passed their lab check, missing 55 measured ones, mostly in Si, Ge and GaN, by 0.13 eV on average (10% of the gap), while HISS's and r²SCAN's failed it. HSE06's differences within a host missed by 0.14 eV, nearly their own mean size, its only three in oxides were about 0.4 eV too shallow, and no gate oxide or silicon nitride was checked."], "members": [{"member": "(+1/0)", "note": "Its own record has further notes. It's outside the gap in DD-r²SCAN and r²SCAN.", "HSE06": 0.01, "DD-r²SCAN": -0.01, "HISS": 0.03}, {"member": "(0/-1)", "note": "Its own record has further notes.", "HSE06": 0.92, "DD-r²SCAN": 0.94, "HISS": 1.15, "r²SCAN": 0.71}]}, {"quantity": "the mean of the two charges' relaxation energies, in eV", "methods_and_checks": ["DFT, in supercells of 120 to 224 sites, with the screened hybrid HSE06, r²SCAN with 1/ε∞ of exact exchange (DD-r²SCAN), the middle-range hybrid HISS and plain r²SCAN. Each has its own band edges and its own curves, along the line between the two charges' minima. A small v is a vacancy. These missed their lab check: 20 in HSE06, mostly in GaN, were too large by 0.17 eV on average (53% of their mean), as an offset and not a factor, though changes within a host were good to 28%."], "members": [{"member": "(+1/0)", "note": "Its own record has further notes."}, {"member": "(0/-1)", "note": "Its own record has further notes."}]}, {"quantity": "the classical barrier to capturing an electron, in eV, where the level is in the gap and the curves give one under 2.5", "methods_and_checks": ["DFT, in supercells of 120 to 224 sites, with the screened hybrid HSE06, r²SCAN with 1/ε∞ of exact exchange (DD-r²SCAN), the middle-range hybrid HISS and plain r²SCAN. Each has its own band edges and its own curves, along the line between the two charges' minima. A small v is a vacancy. These missed their lab check: half of 16 in HSE06 were 0.12 to 2.3 eV where the measured activation energy is under 0.09, so a high one doesn't show that the real capture is slow."], "members": [{"member": "(+1/0)", "note": "Its own record has further notes."}, {"member": "(0/-1)", "note": "Its own record has further notes. HISS's rests on an extended curve.", "HSE06": 0.0, "DD-r²SCAN": 0.0, "HISS": 0.07, "r²SCAN": 0.03}]}, {"quantity": "the classical barrier to capturing a hole, in eV, where the level is in the gap and the curves give one under 2.5", "methods_and_checks": ["DFT, in supercells of 120 to 224 sites, with the screened hybrid HSE06, r²SCAN with 1/ε∞ of exact exchange (DD-r²SCAN), the middle-range hybrid HISS and plain r²SCAN. Each has its own band edges and its own curves, along the line between the two charges' minima. A small v is a vacancy. These missed their lab check: half of 16 in HSE06 were 0.12 to 2.3 eV where the measured activation energy is under 0.09, so a high one doesn't show that the real capture is slow."], "members": [{"member": "(+1/0)", "note": "Its own record has further notes.", "HSE06": 0.02, "HISS": 0.02}, {"member": "(0/-1)", "note": "Its own record has further notes. HSE06's is 0.3 to 0.8, by where the extension begins. r²SCAN's rests on an extended curve. In HSE06 the range of the hole's barrier includes an extension from a point at which two orbitals seem to mix, which tends to be too high."}]}]}